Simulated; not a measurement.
{"formula": "Ca(N3)2", "space_group": "Fddd", "property": "point defect", "of": {"defect": "Ca vacancy"}, "method": {"name": "r²SCAN supercell at one k-point, searched from several starting structures in PBEsol, corrected for its size, and set against HSE06's band edges", "program": "VASP 6.6.1, with our DFT code for the band edges and the permittivity, and pydefect 0.10.1 for the correction", "known_error": "This sort of defect wasn't checked systematically, but donors' levels deeper than 0.1 eV were 0.4 eV from measured ones on average, and anion vacancies' 0.6 eV; formation energies were 0.5 eV off for Schottky and Frenkel pairs, nearly all in halides, and a like calculation of neutral oxygen vacancies was 0.8 eV off."}, "notes": ["Charges from +2 to −2 were calculated, in a supercell of 56 atoms whose images lie 9.9 Å apart. There, at one mean-value k-point, away from Γ, VASP relaxed 17 defect structures with PBEsol, and then, with r²SCAN, the best at each charge that the defect held. A relaxation stops, often at its first step in the second functional, once it is predicted to gain under 4 meV more in the first or 8 meV in the second, and that gain is counted. One that runs out of steps may have up to 50 meV left. The size correction (after Kumagai and Oba) uses a static permittivity of 5.1 to 9.6 by axis.", "Only the nearest neighbours are listed, so longer bonds may be left out.", "The remaining notes are on the crystal's structure and ground state.", "r²SCAN makes azides too stable beside N₂. So an azide can seem stable though the real one would release energy by giving off N₂.", "The gap in r²SCAN is typically 20 to 30% too narrow, by our tests."], "caution": "Some of these results are doubtful; see the notes after them.", "values": {"stable_charges": null, "transition_levels": null, "formation_energy_with_fermi_level_at_valence_band_top_eV": null, "formation_energy_with_fermi_level_in_mid_gap_eV": null}, "structure": {"origin_choice": 2, "cell": {"a": 5.909, "b": 11.049, "c": 11.28}, "sites": [["Ca", "8a", 0.125, 0.125, 0.125], ["N", "16g", 0.125, 0.125, 0.4994], ["N", "32h", 0.0261, 0.3065, 0.9986]], "relaxed_in": "r²SCAN", "starting_structure": "a calculated one from the Materials Project"}, "ground_state": {"method": "r²SCAN", "program": "our DFT code", "energy_above_hull_meV_per_atom": 86, "magnetic_order": "none"}, "notes_on_the_results": {"notes": ["The band edges are HSE06's, by our DFT code, 4.8 eV apart. Aligned by the mean electrostatic potential, HSE06's valence-band top lies 0.45 eV below r²SCAN's, and its conduction-band bottom 0.38 eV above r²SCAN's, whose gap is 3.93 eV with the supercell's settings. Unless it is said below, a deep level stays put while those edges move, so its depth changes by that edge's shift.", "The defect's levels aren't settled, since the perfect crystal itself may gain by the distortion that the defect sets off.", "What follows is what came out all the same, and none of it is settled. As the Fermi level rises through the gap, the defect's charge goes from 0 to −2. (0/−2) lies 3.75 eV above the valence-band top and 1.01 eV below the conduction-band bottom. It takes more than one electron at once (negative U), and there the charge −1 lies 0.33 eV higher.", "At a charge of 0, one N atom nearby moves 2.1 Å, into the empty site, and then has 1 N at 1.12 Å, while one other N atom moves 1.8 Å towards the site. At a charge of −2, its 8 nearest N (at first 2.53 to 2.60 Å away) move about 0.25 Å outwards.", "Formation energy, not settled: 2.34 eV with the Fermi level in mid-gap (2.34 eV at the valence-band top and 0.31 eV at the conduction-band bottom), with a chemical potential, counted from the element at 0 K, of −1.94 eV for Ca, in equilibrium with solid CaN₂ from the Materials Project. By these energies the crystal can't form from N₂ at 1000 K and 1 bar (−1.03 eV for N), so, of the growths that its competing phases allow, the one that needs the least of that gas is taken, whether or not it is the best. These energies put the crystal 77 meV per atom above its competing phases of other formulas, so it is taken as level with them, which narrows the chemical potentials' range or fixes them.", "At a charge of −2 the defect can capture a hole from the valence-band top, which frees 3.42 eV. Its luminescence isn't settled, since its levels aren't, so these numbers are only for information. The atoms then rearrange, by 13.2 amu^½ Å in mass-weighted distance, and give 2.21 eV to phonons, so the emission peaks at 1.21 eV. Of that relaxation, 0.40 eV is the correction for the cell's size, mostly for the ions' polarisation beyond it. The motion and its forces are only those within the cell. An atom moves by 1.5 Å or more, so that distance is too long if a like site lies nearer. By the forces that set off that motion, the phonons' mean energy is 5 meV, and so the Huang–Rhys factor is 489. That makes the band 0.23 eV wide at half its height in the cold, and 0.80 eV at 300 K. The two states' parabolas cross 0.17 eV up, which is the classical barrier to capture without light. Any error in HSE06's gap passes into these energies. This capture is at the level (−1/−2), 3.42 eV above the valence-band top and 1.35 eV below the conduction-band bottom. That isn't among the levels above, since the state at a charge of −1 misses being stable by 0.33 eV where it comes nearest. In that state, with one unpaired electron and 79% of the atoms' spin on four N, one N atom nearby moves 2.1 Å, into the empty site, and then has 1 N at 1.12 Å, while one other N atom moves 1.8 Å towards the site.", "The remaining notes are on the crystal's structure and ground state.", "Learned potentials relaxed some other structures of this formula and put them higher, and DFT didn't calculate them, so one may still be lower."]}, "run_times": {"this_property": ["Our DFT code, r²SCAN single point (14 atoms, 45 k-points): 6 s on 4 vCPUs (Intel Xeon Platinum 8259CL).", "Our DFT code, HSE06 single point with band energies (14 atoms, 45 k-points, bands at 4 k-points): 38 s on 16 vCPUs (AMD EPYC).", "Our DFT code, r²SCAN single point with band energies (14 atoms, 5×5×5 k-mesh, bands at 4 k-points): 9 s on 4 vCPUs (AMD EPYC).", "Our DFT code, r²SCAN DFPT Γ-point phonons, permittivity and Born charges with their ground state (14 atoms, 45 k-points, further k-points of its own for the field's response): 15 s on 16 vCPUs (AMD EPYC).", "pydefect, finite-size charge corrections, 18 runs: 2 to 3 s each on 4 vCPUs (AMD EPYC), summing to 43 s.", "Its runs, timed or not, include those on the perfect crystal, and any on an element, but not those behind its hull of competing phases."]}}